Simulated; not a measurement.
{"what": "the W 4f, Zr 3d and O 1s XPS lines at a defect", "defect": "H in place of O", "place": "1.2 Å from the electrode's outer plane at interface 1", "stack": "orthorhombic Hf₀.₅Zr₀.₅O₂ between W(001) electrodes with 6.0 more O per nm²", "series": ["XPS lines: Impurities in place of O at interface 1, in a stack of orthorhombic Hf₀.₅Zr₀.₅O₂ between W(001) electrodes with 6.0 more O per nm², by the element", "XPS lines: H in place of O at the interface, for orthorhombic Hf₀.₅Zr₀.₅O₂ between electrodes, by the electrode"], "model": "The clean cell has 274 atoms and an area of 133 Å², with sides of 11.4 and 11.7 Å. It repeats the electrode and the oxide with no vacuum, so it's a shorted capacitor with two interfaces, whose outer planes of metal are 18.6 Å apart. The electrode is 6 atomic planes of bcc W(001). It's strained by +3.0% and −1.2% in the plane, to fit the oxide, which has r²SCAN's lattice. The oxide has 8 O atoms beyond its formula for each interface. Its interior is polarised across the layers, from interface 2 towards interface 1, and its planes of Hf and Zr alternate. From interface 1 to 2, its planes of 10 cations have 18, 20, 20, 20, 20, 20 and 18 O atoms before, between and after them. The learned potential PET-MAD annealed its faces from 2200 K, with springs that kept the electrode whole and the layers from mixing. r²SCAN took the lowest of 3 such stacks, tried 14 local disturbances on it (none of the last round lowered it by over 0.06 eV), and relaxed its atoms and period. It is one model, and a real interface has many structures. ", "method": "XPS binding energies by ΔSCF in VASP 6.6.1, with plane waves to 420 eV and PAW potentials, in the meta-GGA r²SCAN, the meta-GGA LAK and the GGA PBEsol, each self-consistent. A binding energy is the total energy with one core electron taken from one atom, less the ground state's, with the atoms held. The valence electrons relax about the hole. The hole is spherical and has no spin, and the other core electrons are frozen, so there are no multiplets, spin–orbit splittings, satellites or widths. The structures were relaxed beforehand in our DFT code's r²SCAN. The runs have the one k-point (¼, ¼, 0), 0.2 eV of Gaussian smearing and no spin. The electron goes to the Fermi level, so the cell stays neutral. The hole's periodic images are removed by this study's own model of a Gaussian charge between grounded plates, with the oxide's calculated optical permittivity. The metal's electrons screen the hole, partly on its own atom, whose gain is counted in the bands within about 1 eV of the Fermi level. Holes are made only in the metal and within about 5.5 Å of it, since in so small a cell a further one and its images can pull the oxide's conduction band down to the Fermi level. The defect has the lowest form that a search found near its site, from starts that were built by rule or proposed by learned potentials. It's named as it was built, and its bonds show what it became. Only a few of the added and near atoms have a hole. Most near ones were picked for a bond to an added atom or for the largest change of their potential in our DFT code, so they aren't typical. The Fermi level sets its charge. Its own images are removed by that model too, with the static permittivity and a charge that is fitted to the far atoms' levels. The PAW files are H, Hf_sv_GW, O, W_sv_GW and Zr_sv. Where mixing didn't settle, a run went on by direct minimisation, and any error from FEXCP is that first try's.", "known_errors": "Against measurements, this study's HSE06 values (r²SCAN's at metals) were off on average by 0.32 eV (28.4%) in 55 shifts of atoms at interfaces or defects (with the right sign in 50 of the 51 of 0.3 eV or more), 0.33 eV (12.1%) in 16 shifts between layers (with the right sign in 16 of the 16 of 0.3 eV or more) and 0.42 eV (42% of a typical shift of 1 eV) in 38 lines counted from another element's or from a metal's Fermi level. Our marks are 25% with nine right signs in ten for each of the first two groups, and 0.5 eV for the third. By those, the first misses. Without GeO₂'s values, whose miss led us to change Ge's PAW file, the first group was 0.29 eV (26.6%) off, and the first misses. 49 more measured values have no calculated one. A measured peak's assignment to a bonding is itself often inferred, and some were measured on another shell, as Ga's and Ge's 3d. Of the shifts in the first two groups, W's 3 were 0.08 eV (22%) off, too small; O's 12 were 0.50 eV (32.1%) off. As a test of the frozen core, HSE06's shifts between gas molecules were set against all-electron ΔSCF in PySCF: W 4f was, in one shift, 0.20 eV (5%) too large; Zr 3d was, in one shift, 0.09 eV (4%) too large; O 1s was, on average over 15 shifts, 0.02 eV (1%) off. The oxide's binding energies include this model's interface dipole, and are probably too high: against 18 measurements, such stacks' barriers for electrons in our DFT code's HSE06 were 0.8 eV off on average (25%) with oxidised interfaces and 1.3 eV (42%) with stoichiometric ones, mostly too low. In r²SCAN, in two stacks on Ru, a 4 × 4 mesh of k-points lowered the metal's line by 0.12 to 0.13 eV, which can be most of a metal atom's shift, and six of the oxide's by up to 0.06 eV (6% of a shift of 1 eV). In four stacks, twice the area moved eight of the oxide's lines by −0.07 to +0.12 eV. It raised most those whose hole draws part of an electron into the oxide, as happens where the barrier is low. ", "notes": ["With the defect, 6 bonds beyond the defect's own atoms have formed or broken, so the changes include a rearrangement of the stack.", "No value is given where the hole and its periodic images pull an empty level of the oxide down to the Fermi level, and so draw electrons from the metal, which sudden photoemission need not do. That is so in r²SCAN, LAK and PBEsol for Zr212 in the clean stack.", "A hole within 3.5 Å of the metal can take much of an electron from it. Its value is then that of this well-screened state, which lies up to about 1 eV under the poorly screened one, may hold only part of the line's intensity, and doesn't count in a mean line. That is so in r²SCAN, LAK and PBEsol for Zr94 in the clean stack, Zr96 in the clean stack, Zr95 in the clean stack and Zr95 with the defect."], "conventions": "A shift is positive where the binding energy is higher, and counts from a layer's mean line in the clean stack: W 4f from that of the electrode and Zr 3d and O 1s from that of the orthorhombic Hf₀.₅Zr₀.₅O₂. A mean line is that of the layer's regular inner atoms, with their mean initial state and the mean screening of up to three of them. In the oxide they are those 3 to 5.5 Å from the metal, which screens them more than it would a thick film, and so unevenly that this zero is uncertain by a few tenths of an eV. A shift's initial-state part is that of the core's Kohn–Sham level in the ground state, and its final-state part is the rest, which comes from how the hole is screened. Each binding energy is calculated as a difference from the same line in a gas, and put on an absolute scale by the measured W 4f₇/₂ at 37.92 eV in W(CO)₆ (as given in Chen, Lawrence Berkeley Laboratory preprint LBL-11443, 1980) and O 1s at 539.9 eV in H₂O (as given in Huang, J. Chem. Theory Comput., 20, 7990, 2024). A shift uses no measured value. Bader charges are our DFT code's, in r²SCAN, without the hole. Atoms keep their numbers in the clean stack. A depth counts from the plane that divides two layers, which an interface's own atoms can lie on either side of. Added atoms follow the last. A change is an atom's binding energy with the defect, less its own in the clean stack. Places in Å count from the defect's centre, with z across the layers.", "mean_lines_of_the_clean_stack": [{"line": "W 4f", "layer": "electrode", "inner_atoms": 26, "of_which_a_hole_counts_in_the_mean": 1, "shift_eV": "the zero", "W 4f₇/₂ binding energy from the Fermi level, eV": {"r²SCAN": 30.98, "LAK": 31.03, "PBEsol": 31.05}, "standard_deviation_of_their_initial_state_shifts_in_PBEsol_eV": 0.02}, {"line": "Zr 3d", "layer": "orthorhombic Hf₀.₅Zr₀.₅O₂", "inner_atoms": 5, "of_which_a_hole_counts_in_the_mean": 0, "shift_eV": "the zero", "standard_deviation_of_their_initial_state_shifts_in_PBEsol_eV": 0.2}, {"line": "O 1s", "layer": "orthorhombic Hf₀.₅Zr₀.₅O₂", "inner_atoms": 40, "of_which_a_hole_counts_in_the_mean": 3, "shift_eV": "the zero", "O 1s binding energy from the Fermi level, eV": {"r²SCAN": 530.7, "LAK": 530.65, "PBEsol": 530.83}, "standard_deviation_of_their_initial_state_shifts_in_PBEsol_eV": 0.27, "part of the line that is screening by the other layers, in the continuum model, eV": -0.27}], "the_same_atoms_in_the_clean_stack": [{"atom": "W71", "place": "in the electrode's outer plane at interface 1", "bonds_angstrom": {"O262": 1.962, "O84": 2.537, "W55": 2.677, "W56": 2.683, "W59": 2.728, "W60": 2.773, "W67": 3.028, "W45": 3.099, "W72": 3.145, "W75": 3.296}, "bader_charge": 0.57, "W 4f shift, eV": {"r²SCAN": 0.29, "LAK": 0.3, "PBEsol": 0.25}, "parts_of_PBEsol's_shift_eV": {"initial_state": 0.44, "final_state": -0.19}, "W 4f₇/₂ binding energy from the Fermi level, eV": {"r²SCAN": 31.27, "LAK": 31.33, "PBEsol": 31.3}}, {"atom": "W67", "place": "0.3 Å outside the electrode's outer plane at interface 1", "bonds_angstrom": {"O83": 2.126, "O265": 2.158, "O85": 2.16, "W55": 2.708, "W56": 2.835, "W62": 2.928, "W71": 3.028, "W77": 3.045, "W53": 3.078, "W41": 3.371}, "bader_charge": 1.04, "W 4f shift, eV": {"r²SCAN": 0.58, "LAK": 0.57, "PBEsol": 0.58}, "parts_of_PBEsol's_shift_eV": {"initial_state": 0.82, "final_state": -0.24}, "W 4f₇/₂ binding energy from the Fermi level, eV": {"r²SCAN": 31.56, "LAK": 31.61, "PBEsol": 31.63}}, {"atom": "Zr95", "place": "2.7 Å into the orthorhombic Hf₀.₅Zr₀.₅O₂ from the electrode's outer plane at interface 1", "bonds_angstrom": {"O83": 2.05, "O261": 2.102, "O259": 2.116, "O115": 2.182, "O103": 2.3, "O85": 2.315, "O108": 2.333}, "bader_charge": 2.53, "Zr 3d binding energy from the Fermi level, less that of gaseous ZrF₄ from the vacuum, eV": {"r²SCAN": -9.83, "LAK": -9.76, "PBEsol": -9.72}, "its_gain_of_electrons_with_the_hole_in_r²SCAN": 0.64}, {"atom": "O85", "place": "1.7 Å into the orthorhombic Hf₀.₅Zr₀.₅O₂ from the electrode's outer plane at interface 1", "bonds_angstrom": {"Zr96": 1.985, "W67": 2.16, "Zr95": 2.315, "W74": 2.64}, "bader_charge": -1.28, "O 1s shift, eV": {"r²SCAN": -0.73, "LAK": -0.78, "PBEsol": -0.63}, "parts_of_PBEsol's_shift_eV": {"initial_state": -0.04, "final_state": -0.59}, "O 1s binding energy from the Fermi level, eV": {"r²SCAN": 529.97, "LAK": 529.87, "PBEsol": 530.2}, "its_gain_of_electrons_with_the_hole_in_r²SCAN": -0.02}], "with_the_defect": [{"place": "1.1 Å outside the electrode's outer plane at interface 1", "new_bonds_angstrom": {"W67–H275": 2.02, "W71–H275": 1.97, "W72–O265": 2.12, "Zr90–O265": 2.56, "Zr94–H275": 2.36, "Zr95–O114": 2.6}, "broken_bonds_angstrom": {"W67–O265": 4.16, "W74–O85": 3.27, "Zr90–O109": 3.05}, "atoms_with_a_hole": [{"atom": "W71", "which": "bonded to the added H", "place": "in the electrode's outer plane at interface 1", "bonds_angstrom": {"H275": 1.972, "O262": 1.999, "O84": 2.595, "W56": 2.681, "W55": 2.693, "W59": 2.728, "W60": 2.77, "W45": 3.096, "W75": 3.294}, "bader_charge": 0.63, "W 4f shift, eV": {"r²SCAN": 0.31, "LAK": 0.33, "PBEsol": 0.28}, "parts_of_PBEsol's_shift_eV": {"initial_state": 0.45, "final_state": -0.17}, "W 4f₇/₂ binding energy from the Fermi level, eV": {"r²SCAN": 31.29, "LAK": 31.37, "PBEsol": 31.33}, "change_eV": {"r²SCAN": 0.02, "LAK": 0.04, "PBEsol": 0.03}, "parts_of_PBEsol's_change_eV": {"initial_state": 0.01, "final_state": 0.02}}, {"atom": "W67", "which": "bonded to the added H", "place": "in the electrode's outer plane at interface 1", "bonds_angstrom": {"H275": 2.017, "O85": 2.046, "W62": 2.62, "W55": 2.752, "W53": 2.775, "W56": 2.904, "W77": 2.994, "W41": 3.215, "W74": 3.254, "W68": 3.428}, "bader_charge": 0.56, "W 4f shift, eV": {"r²SCAN": 0.18, "LAK": 0.19, "PBEsol": 0.17}, "parts_of_PBEsol's_shift_eV": {"initial_state": 0.39, "final_state": -0.22}, "W 4f₇/₂ binding energy from the Fermi level, eV": {"r²SCAN": 31.17, "LAK": 31.22, "PBEsol": 31.22}, "change_eV": {"r²SCAN": -0.39, "LAK": -0.38, "PBEsol": -0.41}, "parts_of_PBEsol's_change_eV": {"initial_state": -0.43, "final_state": 0.02}}, {"atom": "Zr95", "which": "3.4 Å from the defect's centre", "place": "2.9 Å into the orthorhombic Hf₀.₅Zr₀.₅O₂ from the electrode's outer plane at interface 1", "bonds_angstrom": {"O261": 2.075, "O259": 2.076, "O115": 2.153, "O108": 2.181, "O103": 2.182, "O85": 2.191, "O114": 2.599}, "bader_charge": 2.55, "Zr 3d binding energy from the Fermi level, less that of gaseous ZrF₄ from the vacuum, eV": {"r²SCAN": -9.64, "LAK": -9.58, "PBEsol": -9.55}, "its_gain_of_electrons_with_the_hole_in_r²SCAN": 0.82, "change_eV": {"r²SCAN": 0.18, "LAK": 0.18, "PBEsol": 0.17}, "parts_of_PBEsol's_change_eV": {"initial_state": 0.3, "final_state": -0.13}}, {"atom": "O85", "which": "2.6 Å from the defect's centre", "place": "2.0 Å into the orthorhombic Hf₀.₅Zr₀.₅O₂ from the electrode's outer plane at interface 1", "bonds_angstrom": {"W67": 2.046, "Zr96": 2.136, "Zr95": 2.191}, "bond_angles_degrees": [108, 114, 132], "bader_charge": -1.34, "O 1s shift, eV": {"r²SCAN": -0.29, "LAK": -0.29, "PBEsol": -0.28}, "parts_of_PBEsol's_shift_eV": {"initial_state": 0.44, "final_state": -0.72}, "O 1s binding energy from the Fermi level, eV": {"r²SCAN": 530.41, "LAK": 530.36, "PBEsol": 530.55}, "its_gain_of_electrons_with_the_hole_in_r²SCAN": -0.03, "change_eV": {"r²SCAN": 0.44, "LAK": 0.49, "PBEsol": 0.35}, "parts_of_PBEsol's_change_eV": {"initial_state": 0.49, "final_state": -0.14}}], "near_atoms_angstrom": {"H275": [0.0, 0.0, 0.0], "W71": [-1.08, -1.17, -1.17], "W67": [0.88, 1.5, -1.02], "Zr94": [-0.56, -1.24, 1.93], "O262": [-2.09, -1.17, 0.55], "O84": [0.34, -2.46, 0.57], "O85": [1.49, 1.92, 0.89], "W55": [1.11, -0.69, -2.67], "O100": [-1.2, 0.77, 2.79], "W56": [-1.51, 1.05, -2.61], "O261": [2.96, -1.24, 0.52], "O114": [0.93, -0.53, 3.18], "Zr95": [2.86, 0.44, 1.73], "W70": [1.32, -3.04, -1.17], "W77": [3.37, -0.15, -1.18], "O265": [-2.99, 1.98, 0.43], "Zr91": [-1.93, 2.61, 2.09]}, "PBEsol's initial-state changes of the near atoms' lines, with no hole, eV": {"W71 4f": 0.01, "W67 4f": -0.43, "Zr94 3d": 0.14, "O262 1s": -0.05, "O84 1s": 0.04, "O85 1s": 0.49, "W55 4f": 0.08, "O100 1s": 0.25, "W56 4f": 0.09, "O261 1s": 0.16, "O114 1s": 0.48, "Zr95 3d": 0.3, "W70 4f": 0.04, "W77 4f": 0.06, "O265 1s": 0.28, "Zr91 3d": 0.05}}], "agreement_of_the_functionals_on_the_changes": {"margin": 0.1, "all methods": {"on_each_atom's_sign": {"agree": 3, "disagree": 0, "too_close_to_tell": 1}, "on_each_pair's_order": {"agree": 6, "disagree": 0}}, "LAK against r²SCAN": {"on_each_atom's_sign": {"agree": 3, "disagree": 0, "too_close_to_tell": 1}, "on_each_pair's_order": {"agree": 6, "disagree": 0}, "mean_difference": 0.02, "mean_absolute_difference_as_percent_of_the_mean_size": 7.8, "mean_absolute_difference_in_changes_between_atoms_as_percent_of_their_mean_size": 6.0}, "PBEsol against r²SCAN": {"on_each_atom's_sign": {"agree": 3, "disagree": 0, "too_close_to_tell": 1}, "on_each_pair's_order": {"agree": 6, "disagree": 0}, "mean_difference": -0.0275, "mean_absolute_difference_as_percent_of_the_mean_size": 12.6, "mean_absolute_difference_in_changes_between_atoms_as_percent_of_their_mean_size": 11.7}}, "median minutes for one hole on 32 CPUs, with each functional starting from the last one's orbitals": {"PBEsol": 15.3, "r²SCAN": 17.9, "LAK": 15.2}, "run_times": ["single points of the ground state in VASP, in PBEsol, then r²SCAN, then LAK, 2 runs (274 atoms): 1,992 to 2,642 s each on 32 vCPUs (AMD EPYC, Intel Xeon).", "single points with a core hole in VASP, in PBEsol, then r²SCAN, then LAK, 15 runs (274 atoms): 1,632 to 7,012 s each on 32 vCPUs (AMD EPYC, Intel Xeon)."]}